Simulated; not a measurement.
{"formula": "Au6AlGe2", "space_group": "C2/m", "property": "orbital make-up of the electronic states", "method": {"name": "r²SCAN, with Löwdin's projections of the states", "program": "our DFT code", "known_error": "In our tests on 61 crystals, our DFT code and VASP agreed within 0.05 eV on a centre and 1 point on a share nine times in ten, but another choice of orbitals often changes a share by 10 to 60% of itself, and typically moves a centre by 0.1 eV, or by 0.3 for an early metal's d and 0.7 for a metal's p."}, "notes": ["Our DFT code projects the states on free atoms' orbitals, made orthogonal by Löwdin's method, and our own script averages over energy, so counts and shares are approximate.", "A shell's centre is the mean energy of the middle 80% of its filled states, over all its element's atoms, and its marks are the means around their 10% and 90% points. Its count includes its share of the bonds, so a formally empty shell has one too.", "Energies are from the Fermi level, and states are counted down to −12 eV, or −17 for Al 3p, Ge 4s and Ge 4p. A shell may have gaps between its marks, so its centre is a mean and needn't be a level. Weight in a distant band can pull a mark far out, and the centre too.", "Densities of states are of both spins, and are converged to about 5%, except beside narrow peaks and in dips. Those at the Fermi level are averaged over about 0.1 eV, so beside a steep edge they take in its tail.", "The rest of the states lies in shells that aren't named, such as most elements' outer s, or in no orbital, as between the atoms. Most metals' empty p shells aren't projected on, so their neighbours' counts and shares take in part of that weight.", "These states are calculated without spin–orbit coupling, which would split Au 5d."], "values": {"filled_shells": {"Au 5d": {"electrons_per_atom": 9.7, "centre_eV": -4.81, "lower_mark_eV": -6.6, "upper_mark_eV": -2.9}, "Al 3p": {"electrons_per_atom": 2.3, "centre_eV": -4.67, "lower_mark_eV": -9.1, "upper_mark_eV": -0.7}, "Ge 4s": {"electrons_per_atom": 1.7, "centre_eV": -8.31, "lower_mark_eV": -11.2, "upper_mark_eV": -1.7}, "Ge 4p": {"electrons_per_atom": 2.7, "centre_eV": -4.19, "lower_mark_eV": -7.7, "upper_mark_eV": -0.7}}, "states_at_the_fermi_level_per_eV_per_atom": 0.33, "mean_states_per_eV_per_atom_in_ranges_from_the_fermi_level": {"−1.5 to 0 eV": 0.31, "−0.3 to 0 eV": 0.34, "0 to 0.3 eV": 0.33, "0 to 1.5 eV": 0.32}, "shares_at_the_fermi_level_percent": {"Ge 4p": 31, "Au 5d": 20, "Al 3p": 12, "Ge 4s": 5, "the rest": 33}, "states_at_the_fermi_level_per_eV_per_atom_of_its_element": {"Au 5d": 0.097, "Al 3p": 0.35, "Ge 4s": 0.07, "Ge 4p": 0.46}}, "structure": {"cell": {"a": 11.731, "b": 4.71, "c": 7.523, "beta": 128.02}, "sites": [["Au", "4i", 0.1552, 0, 0.8449], ["Au", "4i", 0.3045, 0, 0.336], ["Au", "4i", 0.4735, 0, 0.1537], ["Al", "2a", 0, 0, 0], ["Ge", "4i", 0.14, 0, 0.4675]], "relaxed_in": "r²SCAN", "starting_structure": "a calculated one from the Alexandria database"}, "ground_state": {"method": "r²SCAN", "program": "our DFT code", "energy_above_hull_meV_per_atom": 115, "magnetic_order": "none"}, "notes_on_the_results": {"notes": ["Within 1.5 eV of the Fermi level the density of states, per eV and atom and averaged over about 0.1 eV, is highest (0.36) at +0.70 eV. Within 1.5 eV of the Fermi level it is lowest (0.24) at the upper end of that range."]}, "run_times": {"this_property": ["Our DFT code, r²SCAN single point with density of states (9 atoms, 9×9×9 k-mesh, 16×16×16 k-mesh for the density of states): 88 s on 16 vCPUs (Intel Xeon)."]}}